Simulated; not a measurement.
{"formula": "Ba2CdO2I2", "space_group": "C2/m", "property": "relaxed structure and formation energy", "method": {"name": "r²SCAN+rVV10", "program": "dft"}, "notes": ["A learned potential took the relaxation's first steps, and DFT finished it. No distortion of lower symmetry was looked for, except any that an order of spins or orbitals brings, so the crystal may be unstable against one.", "The values with spin–orbit coupling rest on a further run, with no atom moved. All the others leave it out.", "The hull is built from a list of measured and predicted phases of these elements, in the same method. Most of those were relaxed by a learned potential and then loosely by DFT, which in a few left the potential's cell as it was.", "The formation energy is relative to bcc Ba, hcp Cd, O₂ molecules and solid I₂.", "Our list of phases has no other structure of this formula, so none was compared.", "The gap in r²SCAN+rVV10 is typically 20 to 30% too narrow, by our tests.", "With spin–orbit coupling a gap in r²SCAN+rVV10 is usually too narrow, so it needn't be nearer the real one than the gap without."], "structure": {"cell": {"a": 12.687, "b": 4.35, "c": 8.545, "beta": 123.1}, "sites": [["Ba", "4i", 0.2002, 0, 0.7778], ["Cd", "2a", 0, 0, 0], ["O", "4i", 0.1809, 0, 0.0645], ["I", "4i", 0.4295, 0, 0.6571]], "relaxed_in": "r²SCAN+rVV10", "before_relaxation": {"source": "a guess, made by putting other elements into another crystal's structure, and relaxing or resizing it with learned potentials", "space_group": "C2/m", "cell": {"a": 12.641, "b": 4.367, "c": 8.649, "beta": 122.18}, "sites": [["Ba", "4i", 0.2016, 0, 0.7805], ["Cd", "2a", 0, 0, 0], ["O", "4i", 0.1803, 0, 0.0631], ["I", "4i", 0.4301, 0, 0.6578]]}}, "values": {"formation_energy_eV_per_atom": -2.17, "energy_above_hull_meV_per_atom": 0, "cohesive_energy_eV_per_atom": 4.23, "band_gap_eV": 3.83, "gap_is_direct": false, "least_direct_gap_eV": 3.92, "density_g_per_cm3": 5.66, "volume_Å3_per_atom": 28.22, "magnetic_order": "none", "formation_energy_with_spin_orbit_eV_per_atom": -2.162, "band_gap_with_spin_orbit_eV": 3.72, "least_direct_gap_with_spin_orbit_eV": 3.72, "dimensions_of_bonding": 3, "is_polar": false, "nearest_neighbours_Å": {"Cd–O": 2.05, "Ba–O": 2.57, "Cd–I": 3.35}, "neighbours": {"Ba": "3 O (2 at 2.57 and 1 at 2.59 Å) and 5 I (1 at 3.58, 2 at 3.70 and 2 at 3.82 Å) [1 more I at 4.54 Å]", "Cd": "2 O at 2.05 Å (180° apart) and 4 I at 3.35 Å [CdO₂I₄ octahedron, uneven bonds, angles 81 to 99°]", "O": "1 Cd at 2.05 Å and 3 Ba (2 at 2.57 and 1 at 2.59 Å)", "I": "2 Cd at 3.35 Å and 5 Ba (1 at 3.58, 2 at 3.70 and 2 at 3.82 Å)"}, "shortest_distances_of_other_pairs_Å": {"Ba–Cd": 3.86, "Ba–Ba": 3.94}, "lowest_mixture_of_other_formulas": [{"formula": "Ba2OI2", "space_group": "Ibam", "share_of_atoms": 0.714, "formation_energy_eV_per_atom": -2.505, "structure_is_from": "the Materials Project"}, {"formula": "CdO", "space_group": "Fm-3m", "share_of_atoms": 0.286, "formation_energy_eV_per_atom": -1.313, "structure_is_from": "the Materials Project"}], "energy_above_that_mixture_meV_per_atom": -5}, "notes_on_the_results": {"notes": ["Through its 3 O and 5 I, Ba shares faces with 3 Ba and 1 Cd, edges with 6 Ba and 3 Cd, and corners with 4 Ba and 4 Cd. Through its 2 O and 4 I, Cd shares faces with 2 Ba, edges with 6 Ba and 2 Cd, and corners with 8 Ba.", "The relaxed crystal is itself among the listed phases, one built by analogy with a form of Ba₂HgO₂I₂.", "No moments survive from a start with parallel spins.", "The band gap is indirect, from a point near k = (1, 0.14, −0.5) to Γ. The least direct gap lies at Γ. Here k is in the reciprocal axes of the conventional cell."], "on_the_method": {"known_error": "On compounds with a large volume per atom in our tests, it missed measured formation enthalpies by 0.06 eV per atom and volumes by 1.7% on average. Its competing phases and elements may have used any of our builds. Put on one zero, their energies agreed within 0.13 meV per atom in nine of ten, but about one magnetic run in fifty ended in another state."}}, "run_times": {"relaxation_and_ground_state": ["The learned potential PET-MAD, first guess at the structure, which DFT may not use (7 atoms): 11 s on 4 vCPUs (AMD EPYC).", "r²SCAN+rVV10 single point, 3 runs (7 atoms): from 9 s (36 k-points) to 29 s (200 k-points) on 4 vCPUs (Intel Xeon), summing to 59 s.", "r²SCAN+rVV10 relaxation (7 atoms, 60 k-points, 7 steps): 31 s on 4 vCPUs (Intel Xeon).", "r²SCAN+rVV10 single point with band energies (7 atoms, 60 k-points, bands at 106 k-points): 13 s on 16 vCPUs (Intel Xeon).", "r²SCAN+rVV10 single point with band energies, 2 runs (7 atoms, 60 k-points): 14 s (bands at 30 k-points) and 16 s (bands at 29 k-points) on 4 vCPUs (Intel Xeon).", "r²SCAN+rVV10+SOC single point with band energies, 2 runs (7 atoms, 36 k-points): 15 s (with a search for the band edges over many further k-points) and 17 s (bands at 12 k-points) on 16 vCPUs (Intel Xeon).", "Together these used 21 vCPU-minutes."]}}